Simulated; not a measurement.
{"formula": "Ti5Si2C3", "space_group": "R-3m", "property": "relaxed structure and formation energy", "method": {"name": "r²SCAN", "program": "dft", "known_error": "On alloys and other crystals with few anions or none in our tests, it missed measured formation enthalpies by 0.05 eV per atom and volumes by 1.5% on average. Its competing phases and elements may have used any of our builds. Put on one zero, their energies agreed within 0.13 meV per atom in nine of ten, but about one magnetic run in fifty ended in another state."}, "notes": ["A learned potential took the relaxation's first steps, and DFT finished it. No distortion of lower symmetry was looked for, except any that an order of spins or orbitals brings, so the crystal may be unstable against one.", "The hull is built from a list of measured and predicted phases of these elements, in the same method. Most of those were relaxed by a learned potential and then loosely by DFT, which in a few left the potential's cell as it was.", "In our tests the cohesive energies of 22 transition metals missed by 0.4 eV per atom on average, and a compound carries its elements' errors in proportion.", "The states at the Fermi level are averaged over about 0.1 eV.", "A label such as Ti1 counts that element's sites, in the structure's order.", "The formation energy is relative to ω-Ti (lower in r²SCAN than its usual form), diamond Si and graphite.", "Our list of phases has no other structure of this formula, so none was compared."], "values": {"formation_energy_eV_per_atom": -0.902, "energy_above_hull_meV_per_atom": 13, "cohesive_energy_eV_per_atom": 6.46, "band_gap_eV": 0.0, "states_at_fermi_level_per_eV_per_atom": 0.28, "unenhanced_sommerfeld_coefficient_mJ_per_K2_per_mol_of_atoms": 0.65, "density_g_per_cm3": 4.46, "volume_Å3_per_atom": 12.35, "magnetic_order": "none", "dimensions_of_bonding": 3, "is_polar": false, "nearest_neighbours_Å": {"Ti–C": 2.09, "Ti–Si": 2.69}, "neighbours": {"Ti1": "6 C at 2.18 Å and 12 Ti (6 at 2.98 and 6 at 3.06 Å) [TiC₆ octahedron]", "Ti2": "3 C at 2.12 Å, 3 Si at 2.69 Å and 9 Ti (3 at 2.92 and 6 at 3.06 Å)", "Ti3": "3 C at 2.09 Å, 3 Si at 2.69 Å and 9 Ti (3 at 2.98 and 6 at 3.06 Å)", "Si": "6 Ti at 2.69 Å", "C1": "6 Ti at 2.12 Å [CTi₆ octahedron]", "C2": "6 Ti (3 at 2.09 and 3 at 2.18 Å) [CTi₆ octahedron]"}, "shortest_distances_of_other_pairs_Å": {"Si–Si": 3.06}, "lowest_mixture_of_other_formulas": [{"formula": "Ti3SiC2", "space_group": "P6_3/mmc", "share_of_atoms": 0.9, "formation_energy_eV_per_atom": -0.928, "structure_is_from": "the Materials Project"}, {"formula": "TiSi", "space_group": "Pnma", "share_of_atoms": 0.1, "formation_energy_eV_per_atom": -0.796, "structure_is_from": "the Materials Project"}], "energy_above_that_mixture_meV_per_atom": 13}, "structure": {"cell": {"a": 3.06, "c": 45.691}, "sites": [["Ti", "3a", 0, 0, 0], ["Ti", "6c", 0, 0, 0.1921], ["Ti", "6c", 0, 0, 0.2809], ["Si", "6c", 0, 0, 0.0967], ["C", "3b", 0, 0, 0.5], ["C", "6c", 0, 0, 0.3614]], "relaxed_in": "r²SCAN", "before_relaxation": {"source": "a calculated one, made by putting other elements into a structure from the Materials Project or the Crystallography Open Database and relaxing it with the learned potential PET-OMat", "space_group": "R-3m", "cell": {"a": 3.073, "c": 45.713}, "sites": [["Ti", "3a", 0, 0, 0], ["Ti", "6c", 0, 0, 0.1924], ["Ti", "6c", 0, 0, 0.2808], ["Si", "6c", 0, 0, 0.097], ["C", "3b", 0, 0, 0.5], ["C", "6c", 0, 0, 0.3615]]}}, "notes_on_the_results": {"notes": ["Through its 6 C, Ti1 shares edges with 12 Ti, and corners with 6 Ti (Ti–C–Ti 176°). Through their 3 C, Ti2 and Ti3 each share edges with 3 Ti, and corners with 9 Ti (Ti–C–Ti 93 to 180°). That count leaves out Si.", "No lower state came from starting with parallel spins.", "Its electrons could fill whole bands, but these overlap the next by at least 1.39 eV."]}, "run_times": {"relaxation_and_ground_state": ["The learned potential PET-MAD, first guess at the structure, which DFT may not use (10 atoms): 11 s on 4 vCPUs (Intel Xeon).", "r²SCAN single point, 5 runs (10 atoms): from 9 s (100 k-points, spin-polarised) to 28 s (1,024 k-points) on 4 vCPUs, summing to 78 s.", "r²SCAN relaxation (10 atoms, 361 k-points, 5 steps): 8 s on 16 vCPUs (AMD EPYC).", "r²SCAN single point with band energies (10 atoms, 338 k-points, bands at 196 k-points): 8 s on 16 vCPUs (AMD EPYC).", "Together these used 10 vCPU-minutes."]}}